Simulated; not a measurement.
{"formula": "KLiZnO2", "space_group": "C2/m", "property": "refractive index and optical absorption", "method": {"name": "r²SCAN by independent particles, moved to HSE06's gap, without excitons, local fields, phonons or spin–orbit coupling", "program": "dft", "known_error": "In our tests on 54 crystals with direct gaps over 1.2 eV, it missed the refractive index measured below the gap by 3% on average, while Abbe numbers were about a quarter too high, and absorption near the edge was often only half the measured."}, "notes": ["The onsets share the error of HSE06's gap. In our tests on 31 oxides and halides of Zn, Cd, Ga, In, Ge, Sn or Sb, HSE06's gap was nearly always narrower than the measured one, by 0.55 eV on average.", "The remaining notes are on the crystal's structure and ground state.", "The gap in r²SCAN is typically 20 to 30% too narrow, by our tests."], "values": {"refractive_index_at_long_wavelengths": 1.75, "electronic_permittivity": 3.06, "refractive_index_at_589_nm": 1.78, "refractive_index_at_589_nm_by_polarisation": {"nearly perpendicular to the bc plane": 1.77, "at 5° from c": 1.79, "along b": 1.8}, "birefringence_at_long_wavelengths": 0.026, "birefringence_at_589_nm": 0.033, "abbe_number": 31, "onset_of_direct_absorption_at_1_per_μm_eV": 3.99, "onset_above_band_gap_eV": 0.03, "onset_of_direct_absorption_at_10_per_μm_eV": 4.86, "direct_absorption_at_589_nm_per_μm": 0, "efficiency_of_an_ideal_solar_cell_0.5_μm_thick_by_direct_absorption_percent": 0.0}, "structure": {"cell": {"a": 10.758, "b": 3.331, "c": 8.196, "beta": 120.06}, "sites": [["K", "4i", 0.163, 0, 0.1305], ["Li", "4i", 0.3411, 0, 0.555], ["Zn", "4i", 0.0441, 0, 0.6827], ["O", "4i", 0.1617, 0, 0.5616], ["O", "4i", 0.4626, 0, 0.1946]], "relaxed_in": "r²SCAN", "starting_structure": "a calculated one from the Materials Project"}, "ground_state": {"method": "r²SCAN", "program": "dft", "energy_above_hull_meV_per_atom": 0, "magnetic_order": "none"}, "notes_on_the_results": {"notes": ["Every transition is moved up by 1.09 eV, which makes the least direct gap 3.96 eV, as in HSE06. That is also its band gap.", "The transition across r²SCAN's least direct gap, at Γ, is allowed: its Kane energy 2|p|²/m is 2.82 eV, as a mean over polarisations. That is summed over the 2 transitions within about 0.03 eV of the lowest.", "Some polarisation reaches 1 per μm at 3.97 eV, and at 4.22 eV all of them do, a spread of 0.26 eV. The first polarisation lies at 26° from c and the last at 55° from a, 89° apart.", "Up to 11 eV, the mean ε₂, smoothed, has peaks of 2.8 at 8.4 eV, 3.0 at 9.2 eV and 2.8 at 10.1 eV."]}, "run_times": {"this_property": ["HSE06 single point with band energies (10 atoms, 81 k-points, bands at 3 k-points): 15 s on 16 vCPUs (AMD EPYC).", "r²SCAN single point with independent-particle optics, 2 runs (10 atoms, 120 k-points): 10 s (1 k-point for the optics, 16 empty bands) and 4.6 min (29 empty bands) on 4 vCPUs (AMD EPYC).", "Together these used 23 vCPU-minutes."]}}